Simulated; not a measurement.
{"what": "The least recoil energy that knocks GaCl₃ off a surface, as in sputtering and in the ion step of plasma atomic layer etching", "surface": "bare GaAs(110), then modified (added Cl: 12 in the cell, or 8.9 per nm²)", "kick": "It's given to the group GaCl₃, led by its Ga, along the outward normal. All its atoms get the same velocity, whereas a real collision usually hits one. Of a recoil of the Ga alone, only 40% would be the motion of the group as a whole, so its threshold could be quite different.", "series": "Other records change the material, its ending, the modifier, its coverage, the kicked atoms or the angle.", "method": "Born–Oppenheimer molecular dynamics in plane-wave PAW DFT, with r²SCAN in VASP, a cutoff of 400 eV and no dipole correction. It has a shifted 2×2 mesh, Gaussian smearing of 0.08 eV, whose free energy it follows, and the PAW files As, Cl and Ga_d.", "search": "The kicked atoms are given one common velocity, and the rest start still, at 0 K. Velocity Verlet moves them on VASP's forces, with no thermostat and a time step that keeps each move under about 0.1 Å. As bonds stretch, the electrons are solved again from spin-polarised starts, and a lower state is taken. A trial near the threshold then goes back to about where that state became the lower. The energy that it still gains is added to the outward motion of the kicked atoms and their ligands. A trial ends once the leading atom has turned back, or has come clear, with whatever it carries, by 2.5 Å more than the covalent radii's sum and at least 4 Å, or by 0.8 Å less once it's over the whole slab and pulled by under 0.2 eV/Å. One that does neither in 1.6 ps or 700 steps, or that nears the slab's next image, counts as not leaving. One that is clear counts as leaving if it has energy to spare. That is its kinetic energy along the normal, less the binding that remains and the numerical drift of the total energy, of which a hot molecule, or one with atoms that weren't kicked, is charged only its rise's share. The binding comes from the slab and the fragment calculated apart, each neutral and as it stands. Kicks are tried until one that takes it off and one that doesn't lie within 6%. That assumes that a stronger kick never does less, which can fail where the atom runs into others or can take them with it. Where that seemed likely, a weaker kick was tried too.", "limits": "This is one site and one direction, and counts only the first flight. What leaves is taken to be neutral, and the electrons stay in their lowest state that was found. Their total spin is free to change, which a real flight may be too quick for, and would then cost more. There are no vibrations, which would spread the threshold, and no spin–orbit coupling, which would lower it for a heavy open-shell atom. It isn't the ion energy at which sputtering begins, since an ion passes on only part of its energy, and that has to be turned outwards.", "check_against_measurements": "Three thresholds in r²SCAN were checked against electron-beam damage. A threshold's largest part is the energy to free an atom, which was checked by 24 elements' cohesive energies, without zero-point or spin–orbit terms. In r²SCAN those are a mean of 0.36 eV (6%) off, and the differences between elements 0.51 eV (25%), of which 94% have the right sign. The three thresholds meet the marks that were set beforehand, and those differences miss theirs, of 20%. Neither check has a surface of this sort, so it's unchecked.", "slab": "Ga₃₀As₃₀Cl₁₂, over 135 Å². The slab was cut from the bulk crystal, with 5 atomic layers and a bare, relaxed back. The lowest 2 are held. The modified layer is the lowest, in r²SCAN+rVV10 in our DFT code, of those that learned potentials proposed after 14,974 trial structures. A plasma leaves a layer that is less ordered, and often thicker. Its lattice is r²SCAN+rVV10's, from our DFT code. Its free atoms were relaxed in r²SCAN in VASP, to a largest force of 0.03 eV/Å.", "threshold_in_r²SCAN": {"eV": 0.665, "between_eV": [0.6473, 0.6829], "found": "as the middle of those two kicks, to within 2.7%", "the_Ga_leaves_just_above_it_as": "GaCl₃", "ratio_to_the_frozen_removal_energy": 0.73}, "the_kicked_atoms": {"about": "In r²SCAN, before the kick. Bonds are judged by distance, up to 1.25 times the covalent radii's sum, but none is counted between a compound's cations, and only one for an H on a non-metal. Bader's charges scatter by about 0.1 e between like atoms.", "kicked_mass_Da": 176.1, "depth_of_the_Ga_under_the_highest_atom_Å": 1.78, "bonds_to_the_rest_Å": {"Ga–Cl": [2.48]}, "bonds_within_the_group_Å": {"Ga–Cl": [2.13, 2.14, 2.14]}, "Bader_charges_e": {"the_kicked_Ga": 1.59, "the_whole_group": -0.12, "mean_of_the_atoms_that_hold_it": {"Cl": -0.58}}, "the_slab's_gap_on_these_k_points_eV": 1.89}, "frozen_removal_energy": {"about": "The energy to take the kicked atoms far away with every atom frozen, theirs and the slab's, as single points on the r²SCAN structure. The slab and the free atoms are each neutral, and each the lowest that a few starting spins led to. The other methods start from r²SCAN's electronic states, and only rVV10 has long-range dispersion. Nothing relaxes, so it's more than a desorption energy.", "eV": {"r²SCAN": 0.92, "r²SCAN+rVV10": 1.27, "PBEsol": 0.82, "RPBE": 0.29, "HSE06": 0.7}, "the_methods": "agree that it costs energy", "spread_eV": 0.98, "spread_%_of_r²SCAN's": 106.8, "moments_in_r²SCAN_μB": {"free GaCl₃": 0, "the slab that is left": 0.0}}, "trials_in_r²SCAN": [{"kick_eV": 0.5502, "outcome": "the Ga turned back", "after_fs": 936, "steps_calculated": 212, "highest_rise_of_the_group's_centre_Å": 2.1, "drift_of_the_total_energy_%_of_the_kick": -9.1}, {"kick_eV": 0.6473, "outcome": "GaCl₃ hadn't come clear when the time ran out, though any bonds to the slab were stretched far or broken", "after_fs": 1601, "steps_calculated": 361, "highest_rise_of_the_group's_centre_Å": 3.66, "drift_of_the_total_energy_%_of_the_kick": -14.2}, {"kick_eV": 0.6829, "outcome": "GaCl₃ leaves", "after_fs": 552, "steps_calculated": 126, "highest_rise_of_the_group's_centre_Å": 2.76, "kinetic_energy_along_the_normal_eV": 0.08, "binding_that_remains_eV": 0.07, "spare_eV": 0.01, "drift_of_the_total_energy_%_of_the_kick": -1.1}, {"kick_eV": 0.9486, "outcome": "GaCl₃ leaves", "after_fs": 414, "steps_calculated": 95, "highest_rise_of_the_group's_centre_Å": 3.08, "kinetic_energy_along_the_normal_eV": 0.34, "binding_that_remains_eV": 0.05, "spare_eV": 0.27, "drift_of_the_total_energy_%_of_the_kick": 1.3}, {"kick_eV": 1.581, "outcome": "GaCl₃ leaves", "after_fs": 293, "steps_calculated": 68, "highest_rise_of_the_group's_centre_Å": 3.27, "kinetic_energy_along_the_normal_eV": 0.96, "binding_that_remains_eV": 0.06, "spare_eV": 0.88, "drift_of_the_total_energy_%_of_the_kick": 1.8}], "the_slowest_flight_that_left": {"about": "In r²SCAN, after the kick of 0.6829 eV. The rise, the kinetic energy and the pull are along the normal, for the centre of mass of the kicked atoms with any ligands that hung on them, less any that have broken away. Their moment is that within the PAW spheres, which hold only part of it.", "columns": ["fs", "rise_Å", "kinetic_energy_eV", "the_cell's_potential_energy_eV", "pull_back_eV_per_Å", "moment_μB"], "rows": [[60.88, 0.51, 0.54, 0.13, 0.44, 0.0], [136.79, 1.02, 0.34, 0.28, 0.32, 0.0], [226.1, 1.51, 0.23, 0.38, 0.12, 0.0], [333.27, 2.0, 0.16, 0.44, 0.15, 0.0], [471.7, 2.51, 0.1, 0.48, 0.08, 0.0]], "hardest_pull_eV_per_Å": 0.46, "at_a_rise_of_Å": 0.57, "as_GaCl₃_comes_clear": {"angle_from_the_normal_deg": 28, "kinetic_energy_of_its_sideways_motion_eV": 0.02, "kinetic_energy_of_its_rotation_and_vibration_eV": 0.04, "kinetic_energy_of_the_slab_eV": 0.04, "largest_move_of_an_atom_of_the_slab_Å": 0.78}}, "tests_of_the_method": {"The frozen removal energy in r²SCAN on a Γ-centred 3×3 mesh": {"eV": 0.92, "difference_eV": 0.0, "difference_%": 0.0}}, "structure": {"about": "In Å, with atoms counted from 0.", "cell": [[11.98, 0.0, 0.0], [0.0, 11.295, 0.0], [0.0, 0.0, 27.0]], "symbols": ["Ga", "Ga", "Ga", "Ga", "Ga", "Ga", "As", "As", "As", "As", "As", "As", "Ga", "Ga", "Ga", "Ga", "Ga", "Ga", "As", "As", "As", "As", "As", "As", "Ga", "Ga", "Ga", "As", "As", "As", "Ga", "Ga", "Ga", "As", "As", "As", "Ga", "Ga", "As", "As", "Ga", "Ga", "Ga", "As", "As", "As", "Ga", "Ga", "Ga", "As", "As", "As", "Ga", "Ga", "As", "As", "Cl", "Cl", "Cl", "Cl", "Cl", "As", "Cl", "Cl", "Ga", "As", "Cl", "Ga", "Cl", "Cl", "Cl", "Cl"], "positions": [[7.987, 0.396, 2.671], [7.987, 6.044, 2.671], [0.0, 0.397, 2.671], [0.0, 6.044, 2.671], [3.993, 0.396, 2.671], [3.993, 6.044, 2.671], [9.984, 1.584, 2.0], [9.984, 7.231, 2.0], [1.997, 1.584, 2.0], [1.997, 7.231, 2.0], [5.99, 1.583, 2.001], [5.99, 7.231, 2.0], [9.984, 2.787, 4.159], [9.984, 8.434, 4.158], [1.996, 2.787, 4.159], [1.997, 8.434, 4.158], [5.99, 2.787, 4.159], [5.99, 8.434, 4.159], [0.0, 4.211, 4.239], [0.0, 9.858, 4.238], [3.993, 4.21, 4.238], [3.994, 9.858, 4.238], [7.987, 4.21, 4.238], [7.987, 9.858, 4.238], [0.005, 5.475, 6.387], [3.989, 5.645, 6.249], [7.994, 5.651, 6.241], [1.963, 7.017, 6.203], [5.993, 7.061, 6.215], [10.026, 7.013, 6.196], [1.889, 8.587, 8.061], [5.996, 8.492, 8.184], [10.098, 8.572, 8.059], [3.992, 9.88, 8.196], [8.014, 9.884, 8.213], [-0.001, 10.006, 8.558], [4.281, 0.173, 10.002], [7.876, 0.191, 10.049], [6.05, 1.705, 10.5], [-3.208, -0.671, 14.303], [0.0, -0.122, 6.371], [4.001, 0.019, 6.223], [7.977, 0.015, 6.23], [1.97, 1.385, 6.218], [5.989, 1.452, 6.233], [10.01, 1.38, 6.203], [1.895, 2.905, 8.126], [6.002, 2.791, 8.307], [10.09, 2.924, 8.086], [3.98, 4.209, 8.233], [8.0, 4.227, 8.223], [0.002, 4.341, 8.587], [3.982, -5.551, 10.099], [-6.077, -2.701, 12.196], [5.982, -4.164, 10.235], [7.896, -1.257, 12.116], [2.152, -4.151, 10.015], [2.287, 1.389, 10.058], [3.641, -6.604, 12.068], [9.834, -4.195, 9.972], [9.823, 1.461, 10.019], [10.811, -0.435, 12.917], [12.313, -0.741, 14.487], [4.051, -1.259, 11.916], [7.975, -5.627, 10.175], [-2.301, -2.61, 13.085], [-6.429, -3.601, 14.096], [1.504, 4.824, 13.328], [1.078, 6.918, 13.412], [0.164, 3.641, 12.147], [14.209, 3.904, 15.107], [8.312, -6.538, 12.092]], "held_atoms": [0, 1, 2, 3, 4, 5, 6, 7, 8, 9, 10, 11, 12, 13, 14, 15, 16, 17, 18, 19, 20, 21, 22, 23], "kicked_atoms": [67, 68, 69, 70], "direction_of_the_kick": [0, 0, 1], "moves_of_over_0.2_Å_by_the_end_of_the_trial_at_0.6829_eV": {"As 39": [-0.33, -0.01, 0.12], "As 61": [-0.18, 0.14, 0.43], "Cl 62": [-0.43, 0.1, 0.65], "As 65": [-0.09, 0.09, 0.17], "Ga 67": [0.44, 0.0, 2.89], "Cl 68": [0.41, -0.04, 2.74], "Cl 69": [0.15, -0.15, 3.99], "Cl 70": [1.68, 0.2, 1.31]}}, "run_times": ["r²SCAN relaxation in VASP (72 atoms): 1,695 s on 32 vCPUs (AMD EPYC).", "single point in VASP (r²SCAN), 7 runs (68 to 72 atoms): 182 to 976 s each on 32 vCPUs (AMD EPYC, Intel Xeon).", "single points of a free atom or molecule in VASP, in several spin states (r²SCAN), 4 runs (4 atoms): 50 to 73 s each on 16 vCPUs (AMD EPYC).", "a leg of a r²SCAN trajectory in VASP, 18 runs (72 atoms): 1,244 to 4,882 s each on 32 vCPUs (AMD EPYC, Intel Xeon).", "single points in VASP (r²SCAN, r²SCAN+rVV10, PBEsol, RPBE), 2 runs (68 to 72 atoms): 364 to 444 s each on 32 vCPUs (AMD EPYC, Intel Xeon).", "single points of a free atom or molecule in VASP, in several spin states (r²SCAN, r²SCAN+rVV10, PBEsol, RPBE) (4 atoms): 109 s on 16 vCPUs (Intel Xeon).", "r²SCAN single point in VASP, with Bader's charges by critic2 (72 atoms): 358 s on 32 vCPUs (AMD EPYC).", "single points in VASP (r²SCAN, HSE06), 2 runs (68 to 72 atoms): 3,392 to 4,959 s each on 32 vCPUs (AMD EPYC, Intel Xeon).", "single points of a free atom or molecule in VASP, in several spin states (r²SCAN, HSE06) (4 atoms): 110 s on 16 vCPUs (Intel Xeon)."]}